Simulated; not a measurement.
{"formula": "CaRu2Ga2C", "space_group": "P4/mmm", "property": "Bader charges", "method": {"name": "r²SCAN, with Bader's analysis of the density", "program": "our DFT code", "known_error": "In our tests on over 100 crystals, our DFT code's and VASP's mean charges of an element differed by 0.01 e in the median, and by about 0.3 e at most, in perchlorates, where our DFT code's match a calculation with all the electrons."}, "notes": ["A Bader charge is not an oxidation state: in a salt it's usually smaller, and in an alloy it also counts how the atoms share the space.", "Our own script averages the atoms' charges, and gives any maximum of the density on a bond between two like atoms of a non-metal or metalloid to those atoms.", "Electrons between the atoms, as in an electride, count as an atom's unless the density has a maximum there."], "values": {"mean_charges_e": {"Ca": 1.4, "Ru": -0.15, "Ga": -0.06, "C": -0.97}, "mean_basin_volumes_Å3": {"Ca": 13.3, "Ru": 17.0, "Ga": 17.6, "C": 10.3}}, "structure": {"cell": {"a": 4.069, "c": 5.605}, "sites": [["Ca", "1a", 0, 0, 0], ["Ru", "2e", 0, 0.5, 0.5], ["Ga", "2h", 0.5, 0.5, 0.2214], ["C", "1b", 0, 0, 0.5]], "relaxed_in": "r²SCAN", "starting_structure": "a calculated one from the Alexandria database"}, "ground_state": {"method": "r²SCAN", "program": "our DFT code", "energy_above_hull_meV_per_atom": 0, "magnetic_order": "none"}, "run_times": {"this_property": ["Our DFT code, r²SCAN single point with Bader charges (6 atoms, 864 k-points): 19 s on 4 vCPUs (AMD EPYC)."]}}